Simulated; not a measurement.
{"formula": "Nb3Sn", "space_group": "Pm-3n", "property": "relaxed structure and ground state", "method": {"name": "LAK", "program": "VASP 6.6.1", "in_general": "The crystal is relaxed with density functional theory in VASP, a plane-wave PAW code, using LAK, a meta-GGA functional, with spin. DFT starts from a learned potential's guess (PET-MAD or PET-OMat) where that lies near the starting structure, and from the starting structure too where the guess goes far. A few collinear magnetic orders are tried wherever a moment survives, and the relaxation keeps the starting symmetry unless such an order lowers it. All this is at 0 K, for perfectly ordered crystals, without zero-point energy, spin–orbit coupling, a Hubbard U or long-range dispersion forces. VASP gives the energies, forces and stresses, and our own optimiser moves the atoms and the cell, with the stress corrected for the finite cutoff."}, "caution": "Some of these results are doubtful; see the notes after them.", "structure": {"cell": {"a": 5.384}, "sites": [["Nb", "6c", 0.25, 0, 0.5], ["Sn", "2a", 0, 0, 0]], "relaxed_in": "LAK", "starting_structure": "a measured one from the Crystallography Open Database", "before_relaxation": {"space_group": "Pm-3n", "cell": {"a": 5.289}, "sites": [["Nb", "6c", 0.25, 0, 0.5], ["Sn", "2a", 0, 0, 0]]}}, "values": {"volume_Å3_per_atom": 19.5, "density_g_per_cm3": 8.46, "formation_energy_eV_per_atom": -0.211, "band_gap_eV": 0.0, "magnetic_order": "ferromagnetic", "net_spin_moment_μB_per_formula_unit": 0.6, "largest_atomic_spin_moment_μB": 0.12}, "measured": ["Measured at an unlisted temperature: a = 5.289 Å (Transactions of the Metallurgical Society of AIME 230, 1494, 1964; COD 1523423). The relaxed volume is 5.5% larger."], "notes_on_the_results": {"notes": ["Relaxed Nb₃Sn: space group Pm-3n, 8 atoms in the primitive cell, 19.50 Å³ per atom, 8.46 g/cm³", "Neighbours: Nb has 10 Nb (2 at 2.69 and 8 at 3.30 Å) and 4 Sn at 3.01 Å. Sn has 12 Nb at 3.01 Å [icosahedron].", "Formation energy: −0.211 eV per atom, from bcc Nb (space group Im-3m) and grey Sn (space group Fd-3m).", "Magnetism: ferromagnetic, with a net moment of 0.60 μB per formula unit (μ₀M = 0.090 T). The moments within atomic spheres, whose radii are about 0.4 of each atom's shortest bond and so grow with it, are Nb 0.12 μB. DFT often gives a metal weak moments that the real one lacks, so these may not be real.", "This is the lowest state found from seven collinear starts. On the structure relaxed from parallel spins, rougher runs with fewer k-points give the states these energies in meV per Nb: parallel, −0.1; no moments, +3.4. With the full k-points, and relaxed only where that promised a gain, the best other state lies 4.3 meV per Nb higher.", "Band gap (LAK): none, so it is a metal. The density of states at the Fermi level, averaged over about 0.1 eV, is 1.16 per eV per atom. Its spin polarisation is 35%, in favour of the minority spin."]}, "run_times": {"this_calculation": ["The learned potential PET-MAD, first guess at the structure, which DFT may not use (8 atoms): 15 s on 4 vCPUs (AMD EPYC).", "VASP, LAK single point, 7 runs (8 atoms): from 1.7 min (32 k-points, spin-polarised, light settings) to 11 min (500 k-points, spin-polarised) on 4 vCPUs (AMD EPYC), summing to 41 min.", "VASP, LAK single point, 3 runs (16 atoms, 128 k-points, spin-polarised, light settings): 10 to 19 min each on 16 vCPUs, summing to 40 min.", "The learned potential PET-OMat, finite-difference Hessian to precondition DFT's relaxation, 4 runs (8 atoms): 10 to 16 s each on 4 vCPUs (Intel Xeon), summing to 49 s.", "VASP, LAK relaxation (8 atoms, 128 k-points, spin-polarised, 4 steps): 18 min on 4 vCPUs (AMD EPYC).", "VASP, LAK relaxation, 3 runs (8 atoms, spin-polarised): from 8.6 min (288 k-points, 3 steps) to 32 min (128 k-points, 4 steps) on 16 vCPUs, summing to 50 min.", "VASP, LAK single point with band energies (8 atoms, 288 k-points, bands at 48 k-points, spin-polarised): 5.5 min on 16 vCPUs (Intel Xeon).", "Together these used 29 vCPU-hours."]}}